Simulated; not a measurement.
{"formula": "La8RuAg2N", "space_group": "P-1", "property": "Mössbauer parameters", "of": {"nucleus": "99Ru"}, "method": {"name": "r²SCAN", "program": "dft", "known_error": "In our tests its isomer shifts missed 11 measured ones by 0.06 mm/s on average, of a range of 1.9."}, "notes": ["The parameters are for atoms at rest. Velocities are for the γ ray of 89.4 keV. The coupling is eQVzz, for the excited level's tabulated quadrupole moment Q of +231 mb (Stone, IAEA, INDC(NDS)-0833, 2021).", "The isomer shift is against Ru metal, from the density at the nucleus by a straight line that is fitted to the measured shifts of 11 sites. Four of those are complex ions, which we calculated in salts of our own choice. We haven't compared this nucleus's calculated couplings with measured ones."], "values": {"sites": {"Ru": {"isomer_shift_mm_per_s": 0.15, "quadrupole_coupling_mm_per_s": -1.5, "Vzz_1e21_V_per_m2": -19.4, "asymmetry": 0.46, "Vzz_axis": "at 88° to its shortest bond (to La)"}}}, "structure": {"cell": {"a": 6.677, "b": 7.147, "c": 7.75, "alpha": 94.42, "beta": 101.37, "gamma": 93.02}, "sites": [["La", "2i", 0.1536, 0.709, 0.4159], ["La", "2i", 0.2204, 0.6073, 0.9642], ["La", "2i", 0.2253, 0.1861, 0.2955], ["La", "2i", 0.2786, 0.0604, 0.7798], ["Ru", "1a", 0, 0, 0], ["Ag", "2i", 0.4248, 0.454, 0.6627], ["N", "1b", 0, 0, 0.5]], "relaxed_in": "r²SCAN", "starting_structure": "a calculated one from the Alexandria database"}, "ground_state": {"method": "r²SCAN", "program": "dft", "energy_above_hull_meV_per_atom": 69, "magnetic_order": "none", "kind_of_order_is_decided_in_this_method": false}, "notes_on_the_results": {"notes": ["By Löwdin's projections, Ru's d orbitals hold 7.46 electrons, and dxy + dx²−y² − (dxz + dyz)/2 − dz² is −0.01, with z along the axis of Vzz. These counts move charge from anions to cations, so they compare only between sites with like neighbours, and to about 0.03 electron. A positive imbalance makes Vzz more positive, but uneven p orbitals, which aren't counted, often outweigh it."]}, "run_times": {"this_property": ["r²SCAN single point with electric field gradients, 2 runs (12 atoms): 33 s (280 k-points) and 54 s (560 k-points) on 16 vCPUs (AMD EPYC).", "r²SCAN single point (12 atoms, 280 k-points): 62 s on 16 vCPUs (AMD EPYC).", "Together these used 40 vCPU-minutes."]}}